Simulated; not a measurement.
{"material": "amorphous SiO₂/largely crystalline HfO₂ with an oxide layer of 50% V and 50% Y, at 3.6×10¹⁴ cations/cm²", "family": "thinner and thicker dipole layers between amorphous silica and largely crystalline hafnia", "design": {"dopant": "V", "codopant": "Y", "share": 50, "cations": 4}, "added_cations_1e14_per_cm2": {"V": 1.81, "Y": 1.81}, "method": "Learned potentials made this structure. NEP89 quenched the two films, and PET-MAD relaxed them, and then, with every mass set to 25 u, melted the middle of the stack at 5000 K, held it at 3200 K for 4.5 ps, cooled it to 1400 K in 9 ps and then to 100 K, and relaxed it. r²SCAN at 500 eV (PAW, Γ point, dipole correction) then relaxed it for up to 12 steps, towards 0.12 eV/Å. Atoms tagged 0 stayed where the potentials put them, and those tagged 2 moved as one body. The undoped stacks' and crystalline oxides' values were calculated beforehand in the DFT code, with the same PAW files. A threshold shift is the vacuum step of a blank, which is the same stack with a layer of HfO₂, less this stack's. The blank's layer has as many cations as this one. What HSE06 adds to the blank is taken from a blank with eight. No cell was tested for whether bonds still join the silica to the hafnia.", "check_against_measurements": "At this dose the method failed its check. With La, Al and Y, mean shifts from the blank were 0.165 V off, where predicting no shift gives 0.166, though the three came out in the measured order. From the stack with no layer, which wasn't the check's zero, they were 0.05 V off. The measured values were interpolated or scaled from other doses, and the other elements and quantities are unchecked at this one. No measured shift was compared for V. Measured with Y alone, in other stacks: −0.14 V for 0.1 nm of its oxide, and −0.22 V for 0.7 nm (Zheng et al., IEEE Transactions on Electron Devices, 2022).", "limits": "There is no silicon channel, gate metal or fixed charge, and the layer was put at the interface by hand. The potentials have no explicit long-range electrostatics. PET-MAD's energies favour large dipoles more than r²SCAN's do, so it probably exaggerates differences between layers. The slab's free faces can set its gap. The melt's height is fixed by an assumed volume for each oxide, which the added thickness mostly repeats.", "note": "This is one small glass. Its step scatters from glass to glass by 0.6 to 1.2 V, depending on the layer, so only the mean of many is a prediction. A state's shares are as the DFT code divides it among the atoms, and another division would give other shares.", "zero_of_the_shifts": "The blank only adds HfO₂ to HfO₂, which should shift nothing, yet its vacuum step lies 0.21 ± 0.05 V from that of the stack with no layer, for an unknown cause. So the zero of these shifts is unsure by about that much, and those from the blank were mostly more negative than the measured ones. This layer's mean shift is negative from the blank and positive from the stack with no layer, so the calculation doesn't show which way it moves a threshold.", "threshold_shift_of_all_cells_V": {"mean": -0.202, "standard_error": 0.075, "cells": 128, "mean_from_the_stack_with_no_layer": 0.011}, "r2SCAN": {"vacuum_step_hafnia_less_silica_eV": -1.35, "slab_gap_eV": 2.839, "highest_filled_state_shares": {"O": 0.94, "Si": 0.0, "Hf": 0.05, "V": 0.01, "Y": 0.0}, "lowest_empty_state_shares": {"O": 0.3, "Si": 0.0, "Hf": 0.03, "V": 0.67, "Y": 0.0}, "threshold_shift_V": -0.641, "largest_force_left_eV_per_angstrom": 0.761, "dopants": {"V": {"effective_coordination_number": 3.76, "oxygen_bond_angstrom": 1.737, "share_of_its_oxygens_on_Si": 0.11, "share_of_its_oxygens_on_Hf": 0.78}, "Y": {"effective_coordination_number": 5.26, "oxygen_bond_angstrom": 2.269, "share_of_its_oxygens_on_Si": 0.58, "share_of_its_oxygens_on_Hf": 0.58}}, "Si_O_Si_bridges": 41, "oxygens_on_one_Si": 14, "O_O_bonds": 0}, "structure_from_the_learned_potentials": {"cell_angstrom": [10.5, 10.5, 28.0], "elements": "O O O Si O O O Si Si Si O O O O Si O O O O O O O O O O Si Si O O O Si Si O Si O O Si O O O Si Si Si O Si O O Si O O O O O O O O Si O Si O O Si Si O Si O Si Si O Si O O O Hf O O Hf O O Hf O O O Hf O O Hf Hf Hf O O Hf Hf O O O Hf Hf O O O O O O O Hf O Hf Hf Hf O O O O O O O Hf O O Hf O O Hf O Hf O O O Hf Hf O Hf O O O O O O O O Hf Hf O O V O O O Y O O O O Y V", "tags": "100111011010110110000010100110101110001000001010011100100010110000110111221221111112122221112211212222122111121212221111221121111111212112222121111111111111", "positions_angstrom": [[7.546, 1.781, 11.335], [8.244, 7.063, 5.148], [1.873, 1.411, 6.967], [3.812, 2.283, 13.304], [1.612, 4.703, 12.151], [2.403, 6.12, 10.083], [1.326, 9.439, 7.236], [7.003, 5.977, 10.981], [10.426, 2.938, 9.527], [7.905, 9.722, 8.443], [0.085, 1.958, 10.83], [9.821, 8.393, 6.426], [8.447, 9.892, 12.31], [0.151, 2.15, 13.432], [4.308, 3.884, 6.356], [1.408, 10.495, 11.997], [5.889, 2.978, 9.794], [9.495, 9.501, 8.773], [7.973, 9.884, 5.232], [5.726, 4.216, 5.633], [7.394, 2.097, 5.5], [3.8, 10.243, 7.461], [9.659, 2.057, 16.369], [7.485, 3.846, 7.549], [7.313, 5.752, 9.389], [7.238, 3.66, 5.936], [0.405, 1.994, 6.716], [2.55, 2.164, 12.299], [8.154, 6.786, 11.691], [1.698, 5.361, 7.703], [4.473, 7.432, 12.179], [2.68, 9.256, 8.084], [3.706, 3.995, 10.547], [2.028, 9.228, 11.138], [1.333, 3.731, 9.633], [7.784, 0.582, 7.562], [1.443, 4.853, 6.172], [3.001, 4.612, 5.662], [6.827, 4.442, 11.756], [8.394, 4.509, 5.158], [8.338, 4.94, 8.407], [3.43, 1.327, 7.356], [1.965, 6.646, 8.642], [0.536, 7.417, 8.699], [7.341, 0.141, 11.353], [4.382, 4.26, 7.96], [9.27, 4.098, 9.482], [0.031, 8.687, 7.829], [7.431, 8.528, 7.404], [2.38, 9.712, 9.618], [3.464, 8.566, 11.656], [5.516, 6.704, 11.163], [0.649, 3.451, 6.079], [0.347, 5.81, 5.369], [7.199, 9.97, 9.869], [4.195, 2.248, 6.269], [9.213, 5.822, 5.684], [9.158, 5.789, 7.311], [6.382, 2.91, 11.305], [9.852, 1.128, 5.836], [5.372, 8.078, 13.423], [1.006, 1.569, 12.159], [8.248, 0.815, 6.008], [3.086, 7.684, 8.023], [8.273, 8.459, 5.989], [10.147, 2.132, 8.112], [2.205, 4.618, 10.67], [4.405, 3.315, 9.264], [3.798, 1.894, 8.829], [6.225, 2.471, 17.078], [0.874, 8.155, 11.215], [3.715, 3.716, 14.112], [9.238, 0.974, 20.577], [5.314, 9.81, 21.277], [9.04, 5.19, 16.91], [4.04, 2.668, 22.475], [5.514, 6.131, 20.965], [5.415, 1.047, 17.27], [9.561, 7.909, 20.214], [0.781, 5.789, 17.36], [0.288, 10.395, 18.653], [4.61, 5.95, 18.839], [4.018, 1.072, 14.333], [2.934, 7.694, 22.221], [2.441, 4.567, 17.701], [1.146, 4.344, 20.782], [5.408, 2.598, 20.935], [7.868, 0.931, 22.113], [0.476, 6.34, 20.765], [0.987, 6.944, 13.774], [7.522, 2.805, 18.109], [6.595, 9.274, 17.549], [2.694, 4.347, 22.084], [3.495, 9.648, 22.67], [8.932, 3.737, 20.251], [7.403, 6.483, 19.9], [0.075, 2.542, 21.042], [3.889, 0.105, 16.084], [6.113, 8.079, 21.766], [6.962, 5.918, 22.462], [3.9, 4.251, 20.439], [6.428, 4.316, 20.558], [2.838, 6.244, 15.68], [8.828, 9.452, 22.075], [1.239, 8.289, 21.312], [8.212, 4.968, 18.804], [0.503, 2.363, 18.992], [4.405, 7.29, 15.172], [6.866, 9.346, 13.769], [8.089, 7.553, 21.636], [0.237, 9.299, 14.382], [9.236, 2.601, 22.594], [8.235, 7.931, 14.306], [1.563, 2.677, 22.647], [1.664, 6.102, 22.526], [1.218, 0.685, 21.106], [3.543, 2.559, 18.839], [8.014, 6.442, 15.62], [6.051, 6.022, 15.233], [3.061, 9.788, 18.137], [10.325, 9.781, 20.513], [3.967, 7.721, 20.563], [2.916, 8.911, 15.134], [2.115, 1.051, 18.533], [6.251, 10.488, 22.852], [9.812, 3.277, 14.884], [4.727, 8.171, 16.909], [2.419, 1.269, 16.635], [1.824, 6.941, 18.732], [3.641, 7.887, 18.596], [9.286, 1.432, 18.179], [8.123, 10.391, 17.945], [8.0, 4.244, 21.96], [7.491, 7.544, 17.141], [6.531, 0.87, 20.548], [10.118, 5.602, 19.01], [6.076, 9.776, 15.501], [6.761, 2.683, 22.443], [9.392, 5.977, 21.972], [3.917, 0.872, 20.599], [4.119, 5.959, 22.484], [2.216, 5.164, 14.004], [2.793, 1.067, 22.245], [5.243, 3.784, 17.403], [6.668, 2.636, 15.539], [3.868, 4.23, 18.481], [6.032, 10.358, 12.241], [3.748, 6.356, 13.184], [5.571, 9.084, 19.234], [6.165, 4.117, 14.16], [0.332, 7.455, 16.334], [8.347, 4.603, 14.396], [0.777, 4.53, 15.352], [5.282, 2.575, 12.498], [9.743, 8.022, 12.491], [1.21, 8.168, 14.982]]}, "structure_after_r2SCAN": {"cell_angstrom": [10.5, 10.5, 28.0], "elements": "O O O Si O O O Si Si Si O O O O Si O O O O O O O O O O Si Si O O O Si Si O Si O O Si O O O Si Si Si O Si O O Si O O O O O O O O Si O Si O O Si Si O Si O Si Si O Si O O O Hf O O Hf O O Hf O O O Hf O O Hf Hf Hf O O Hf Hf O O O Hf Hf O O O O O O O Hf O Hf Hf Hf O O O O O O O Hf O O Hf O O Hf O Hf O O O Hf Hf O Hf O O O O O O O O Hf Hf O O V O O O Y O O O O Y V", "tags": "100111011010110110000010100110101110001000001010011100100010110000110111221221111112122221112211212222122111121212221111221121111111212112222121111111111111", "positions_angstrom": [[7.594, 1.767, 11.336], [8.244, 7.063, 5.148], [1.873, 1.411, 6.967], [3.85, 2.199, 13.132], [1.514, 4.55, 12.041], [2.399, 6.07, 10.07], [1.326, 9.439, 7.236], [6.884, 6.003, 10.923], [10.422, 2.923, 9.516], [7.905, 9.722, 8.443], [0.08, 1.935, 10.809], [9.821, 8.393, 6.426], [8.538, 9.788, 12.23], [0.154, 2.033, 13.425], [4.308, 3.884, 6.356], [1.356, 10.411, 11.986], [5.931, 2.959, 9.744], [9.495, 9.501, 8.773], [7.973, 9.884, 5.232], [5.726, 4.216, 5.633], [7.394, 2.097, 5.5], [3.8, 10.243, 7.461], [10.088, 1.706, 16.338], [7.485, 3.846, 7.549], [7.381, 5.82, 9.375], [7.238, 3.66, 5.936], [0.405, 1.994, 6.716], [2.553, 2.054, 12.194], [7.798, 7.052, 11.731], [1.698, 5.361, 7.703], [4.315, 7.21, 11.954], [2.68, 9.256, 8.084], [3.71, 3.948, 10.535], [1.993, 9.187, 11.093], [1.356, 3.668, 9.536], [7.784, 0.582, 7.562], [1.443, 4.853, 6.172], [3.001, 4.612, 5.662], [6.865, 4.472, 11.653], [8.394, 4.509, 5.158], [8.338, 4.94, 8.407], [3.43, 1.327, 7.356], [1.965, 6.646, 8.642], [0.536, 7.417, 8.699], [7.415, 0.124, 11.358], [4.382, 4.26, 7.96], [9.278, 4.098, 9.481], [0.031, 8.687, 7.829], [7.431, 8.528, 7.404], [2.355, 9.733, 9.603], [3.406, 8.487, 11.581], [5.31, 6.526, 10.867], [0.649, 3.451, 6.079], [0.347, 5.81, 5.369], [7.203, 9.988, 9.863], [4.195, 2.248, 6.269], [9.213, 5.822, 5.684], [9.158, 5.789, 7.311], [6.463, 2.935, 11.246], [9.852, 1.128, 5.836], [5.363, 7.76, 13.098], [0.978, 1.497, 12.132], [8.248, 0.815, 6.008], [3.086, 7.684, 8.023], [8.273, 8.459, 5.989], [10.147, 2.132, 8.112], [2.198, 4.543, 10.597], [4.436, 3.299, 9.253], [3.798, 1.894, 8.829], [6.774, 1.946, 16.776], [0.869, 8.082, 11.134], [3.718, 3.56, 14.03], [9.664, 0.392, 20.322], [5.74, 9.228, 21.023], [8.834, 4.522, 16.598], [4.466, 2.086, 22.221], [5.939, 5.549, 20.71], [5.889, 0.554, 16.78], [10.002, 7.32, 19.958], [1.378, 5.411, 17.122], [0.713, 9.833, 18.415], [5.18, 5.271, 18.592], [4.168, 0.954, 14.105], [3.36, 7.111, 21.967], [2.975, 4.012, 17.493], [1.572, 3.762, 20.528], [5.833, 2.015, 20.68], [8.293, 0.349, 21.859], [0.902, 5.758, 20.51], [0.979, 6.755, 13.727], [7.849, 2.222, 17.986], [6.863, 8.81, 17.212], [3.119, 3.764, 21.83], [3.92, 9.066, 22.416], [9.391, 3.168, 20.007], [7.82, 5.932, 19.667], [0.501, 1.96, 20.787], [4.144, -0.123, 15.75], [6.539, 7.497, 21.512], [7.388, 5.336, 22.208], [4.326, 3.669, 20.185], [6.854, 3.734, 20.303], [2.923, 5.975, 15.546], [9.254, 8.87, 21.821], [1.665, 7.706, 21.058], [8.596, 4.401, 18.561], [1.014, 1.78, 18.805], [4.541, 7.05, 14.921], [6.948, 8.852, 13.46], [8.514, 6.97, 21.382], [0.372, 9.107, 14.467], [9.662, 2.019, 22.34], [8.435, 7.695, 14.252], [1.988, 2.094, 22.393], [2.09, 5.52, 22.271], [1.644, 0.103, 20.852], [4.419, 2.003, 18.586], [8.12, 6.067, 15.379], [6.174, 5.768, 14.91], [3.481, 9.357, 17.82], [10.751, 9.199, 20.259], [4.393, 7.139, 20.309], [3.096, 8.648, 15.04], [2.656, 0.629, 18.434], [6.677, 9.906, 22.598], [9.675, 2.995, 14.942], [5.084, 7.342, 16.777], [2.807, 1.019, 16.565], [2.32, 6.429, 18.586], [4.04, 7.525, 18.38], [9.72, 0.804, 17.991], [8.439, 9.9, 17.542], [8.426, 3.662, 21.706], [7.787, 7.111, 16.986], [6.957, 0.287, 20.294], [10.544, 5.026, 18.59], [5.966, 9.064, 15.197], [7.187, 2.101, 22.189], [9.818, 5.395, 21.718], [4.343, 0.289, 20.345], [4.544, 5.377, 22.229], [2.153, 4.929, 13.886], [3.219, 0.485, 21.991], [5.71, 3.253, 16.694], [7.532, 2.117, 15.315], [4.459, 3.71, 18.15], [6.128, 10.26, 12.252], [3.61, 6.175, 12.997], [5.907, 8.611, 18.943], [6.242, 3.672, 14.382], [0.629, 7.154, 16.358], [8.358, 4.377, 14.104], [0.784, 4.307, 15.292], [5.339, 2.549, 12.407], [9.81, 7.899, 12.45], [1.338, 7.926, 14.975]]}, "run_times": ["melt and quench of 2 cells with the learned potential PET-MAD, 64 runs (156 atoms): 1,928 to 7,287 s each on 4 vCPUs (AMD EPYC, Intel Xeon).", "r²SCAN relaxation, 128 runs (156 atoms): 80 to 894 s each on 16 vCPUs (AMD EPYC, Intel Xeon).", "HSE06 single point, 4 runs (156 atoms): 507 to 569 s each on 16 vCPUs (AMD EPYC)."]}